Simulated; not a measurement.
{"material": "amorphous La₀.₈Si₀.₂O₁.₆ on 4H-SiC", "family": "amorphous insulators on GaN and silicon carbide", "design": {"channel": "4H-SiC", "host": "La", "guest": "Si", "share": 0.2, "nitrogen": 0}, "what": "one cell of amorphous La₀.₈Si₀.₂O₁.₆", "formula": "La28O56Si7", "method": "Quenched from the melt with the learned potential PET-MAD, which also gave the vibrations, and relaxed with its cell in r²SCAN (our DFT code). The gap with vibrations is from one snapshot, so its difference from the gap at rest is noisy. A gap is at Γ. It passes over one filled level for every 20 anions, and up to as many empty ones that are spread over fewer than ten atoms. The optical permittivity is from r²SCAN in VASP.", "check_against_measurements": {"summary": "Barriers for holes were compared with 18 photoemission values from three groups, mostly of simple oxides on GaN. A change of insulator within one group's values was 0.63 eV off, against 1.03 eV for predicting no change, but among the metal oxides alone it was hardly better than predicting no change. Barriers for electrons failed the same check (1.6 eV off, no better than no change), and oxynitrides, the interface's own dipole and the other properties are unchecked.", "properties": {"barrier for holes": {"bar": "missed, with an error in a change of 0.63 eV, where 0.5 was allowed and predicting no change gives 1.03", "least_change_taken_as_resolved": "0.65 eV"}}, "failed": {"barrier for electrons": "an error in a change of 1.63 eV, against a bar of 0.50 and 1.60 for predicting no change"}}, "known_limit": "Against 12 measured cases on GaN and SiC, ten of this method's conduction edges were within about 0.8 eV, as often high as low. MgO's was about 3 eV too low, and that of an oxide of Al and Ti 1.5 eV too high. So a change in the barrier for electrons between insulators was no better than predicting none.", "caveats": ["By our own rule, a cell is partly crystallised if its cations' strongest Bragg peak is over half a perfect crystal's. Glassy ones have 0.15 to 0.4 of it, and some lie between.", "The hybrid's gaps of these glasses can miss those of real films by about 2 eV either way. Silica's is 9.9 eV against a measured 8.9 (Afanas'ev and Stesmans, 2000), and MgO's barriers on GaN are 2.3 eV for holes and 0.1 for electrons, against a measured 1.2 and 2.8 (Supardan and colleagues, 2019)."], "quench_ps": 13.8, "partly_crystallised": false, "density_g_cm3": 5.676, "optical_permittivity_zz": 3.839, "gap_ev": {"r2scan": 4.309, "hse06": 5.346, "dielectric_dependent_pbe0": 6.18, "dielectric_dependent_pbe0_with_vibrations": 5.859}, "cations": {"La": {"anions_around": 6.893, "median_bond_angstrom": 2.486}, "Si": {"anions_around": 4.0, "median_bond_angstrom": 1.639}}, "largest_force_left_ev_angstrom": 0.045, "structure_from_learned_potential": {"lattice_angstrom": [[11.41, 0.0, 0.0], [0.0, 11.41, 0.0], [0.0, 0.0, 11.41]], "sites_fractional": [["O", 0.5223, 0.1894, 0.1906], ["La", 0.9358, 0.2426, 0.0097], ["O", 0.575, 0.6606, 0.5802], ["O", 0.8281, 0.639, 0.4353], ["La", 0.4711, 0.4213, 0.2027], ["Si", 0.3988, 0.9426, 0.6596], ["O", 0.0418, 0.6009, 0.7987], ["O", 0.9227, 0.0529, 0.9643], ["La", 0.1616, 0.4867, 0.6768], ["O", 0.0763, 0.3212, 0.1735], ["La", 0.1728, 0.1522, 0.6688], ["La", 0.8752, 0.9665, 0.754], ["O", 0.5245, 0.7457, 0.9562], ["O", 0.1503, 0.1485, 0.4817], ["Si", 0.0452, 0.4559, 0.1429], ["La", 0.0168, 0.7026, 0.3874], ["O", 0.7725, 0.4057, 0.6441], ["La", 0.2244, 0.6883, 0.1645], ["O", 0.7982, 0.7815, 0.6618], ["O", 0.3137, 0.3246, 0.3355], ["O", 0.1426, 0.4987, 0.0397], ["O", 0.6283, 0.4188, 0.3336], ["La", 0.9354, 0.6744, 0.977], ["O", 0.1686, 0.4497, 0.4682], ["O", 0.219, 0.7621, 0.3582], ["La", 0.5177, 0.9985, 0.3262], ["La", 0.5516, 0.4529, 0.6017], ["O", 0.5605, 0.9257, 0.1316], ["O", 0.3874, 0.0764, 0.7146], ["Si", 0.5899, 0.1994, 0.0642], ["O", 0.3974, 0.5138, 0.4364], ["La", 0.383, 0.7153, 0.4917], ["La", 0.7576, 0.9535, 0.0656], ["O", 0.8697, 0.363, 0.3127], ["La", 0.1569, 0.9733, 0.3777], ["O", 0.8597, 0.3421, 0.8463], ["O", 0.5492, 0.1132, 0.9595], ["La", 0.415, 0.2494, 0.8602], ["O", 0.7805, 0.6199, 0.8476], ["O", 0.9956, 0.3256, 0.6468], ["O", 0.5582, 0.2919, 0.7376], ["O", 0.7302, 0.1927, 0.0924], ["Si", 0.8625, 0.309, 0.7051], ["La", 0.3736, 0.6319, 0.8866], ["O", 0.9175, 0.4675, 0.0804], ["O", 0.5478, 0.3259, 0.0115], ["O", 0.103, 0.059, 0.1962], ["O", 0.0562, 0.6766, 0.5772], ["O", 0.2789, 0.441, 0.8527], ["La", 0.2652, 0.1771, 0.1746], ["O", 0.0531, 0.7827, 0.1248], ["La", 0.4315, 0.9386, 0.9646], ["La", 0.623, 0.1176, 0.6379], ["O", 0.7776, 0.7557, 0.1084], ["O", 0.5385, 0.5404, 0.7961], ["O", 0.8984, 0.1375, 0.4008], ["O", 0.9968, 0.834, 0.8699], ["O", 0.3976, 0.5935, 0.1164], ["O", 0.2861, 0.9076, 0.5783], ["La", 0.6276, 0.7512, 0.7779], ["La", 0.1036, 0.9499, 0.0173], ["O", 0.5863, 0.1639, 0.457], ["O", 0.947, 0.902, 0.4043], ["La", 0.8786, 0.5976, 0.6636], ["La", 0.1429, 0.7909, 0.7264], ["La", 0.7173, 0.2314, 0.3211], ["La", 0.6983, 0.7911, 0.4783], ["O", 0.8196, 0.1736, 0.6953], ["La", 0.6835, 0.4533, 0.9111], ["O", 0.7772, 0.9872, 0.5376], ["O", 0.2898, 0.643, 0.6856], ["O", 0.2827, 0.0753, 0.9923], ["La", 0.7844, 0.5274, 0.2569], ["O", 0.6471, 0.5214, 0.1067], ["O", 0.1201, 0.2908, 0.916], ["Si", 0.305, 0.4039, 0.4538], ["O", 0.7473, 0.9896, 0.3103], ["O", 0.2654, 0.7953, 0.9835], ["O", 0.7076, 0.9245, 0.8645], ["O", 0.5263, 0.7845, 0.3516], ["O", 0.0581, 0.5491, 0.2471], ["La", 0.0362, 0.2978, 0.395], ["O", 0.3296, 0.0182, 0.2892], ["La", 0.575, 0.716, 0.147], ["O", 0.3119, 0.3381, 0.0473], ["O", 0.5188, 0.9299, 0.5805], ["Si", 0.848, 0.0058, 0.4136], ["O", 0.4102, 0.8496, 0.768], ["O", 0.3368, 0.3524, 0.5857], ["Si", 0.2079, 0.3894, 0.9657], ["O", 0.0791, 0.9948, 0.7061]]}, "structure_after_r2scan": {"lattice_angstrom": [[11.823, 0.0, -0.205], [0.0, 12.028, -0.344], [-0.205, -0.344, 10.262]], "sites_fractional": [["O", 0.5222, 0.1799, 0.1935], ["La", 0.9272, 0.2403, 0.0434], ["O", 0.5687, 0.6622, 0.6037], ["O", 0.8162, 0.6374, 0.4293], ["La", 0.4762, 0.4362, 0.1998], ["Si", 0.4057, 0.9663, 0.6476], ["O", 0.0353, 0.6086, 0.8199], ["O", 0.9353, 0.0595, 0.9766], ["La", 0.1443, 0.4991, 0.6572], ["O", 0.0789, 0.3458, 0.1967], ["La", 0.1856, 0.131, 0.7501], ["La", 0.8983, 0.9546, 0.7449], ["O", 0.4994, 0.7652, 0.9395], ["O", 0.1394, 0.1367, 0.5277], ["Si", 0.0436, 0.4643, 0.1435], ["La", 0.9916, 0.7384, 0.38], ["O", 0.7626, 0.4313, 0.6545], ["La", 0.2211, 0.6944, 0.168], ["O", 0.8124, 0.782, 0.6695], ["O", 0.3551, 0.3136, 0.3262], ["O", 0.148, 0.4943, 0.0455], ["O", 0.6296, 0.4087, 0.363], ["La", 0.9272, 0.6794, 0.9962], ["O", 0.1852, 0.3988, 0.4613], ["O", 0.2153, 0.766, 0.3782], ["La", 0.4848, 0.9966, 0.3286], ["La", 0.5634, 0.4627, 0.5827], ["O", 0.57, 0.9335, 0.1331], ["O", 0.3917, 0.0948, 0.7076], ["Si", 0.5838, 0.1953, 0.0563], ["O", 0.3841, 0.5166, 0.4228], ["La", 0.38, 0.7205, 0.5079], ["La", 0.7664, 0.9709, 0.0822], ["O", 0.8639, 0.3155, 0.2866], ["La", 0.1713, 0.9819, 0.3873], ["O", 0.8514, 0.2962, 0.8235], ["O", 0.5264, 0.1213, 0.9338], ["La", 0.435, 0.2933, 0.8146], ["O", 0.778, 0.6081, 0.852], ["O", 0.9728, 0.3761, 0.6204], ["O", 0.5981, 0.2905, 0.7282], ["O", 0.7205, 0.1775, 0.083], ["Si", 0.8517, 0.3253, 0.6687], ["La", 0.3849, 0.6141, 0.8834], ["O", 0.9187, 0.4562, 0.0668], ["O", 0.5647, 0.3257, 0.0189], ["O", 0.0981, 0.1135, 0.233], ["O", 0.0526, 0.6672, 0.5711], ["O", 0.2592, 0.4346, 0.8325], ["La", 0.264, 0.1916, 0.1612], ["O", 0.0534, 0.8118, 0.1712], ["La", 0.4085, 0.9507, 0.9696], ["La", 0.6462, 0.1043, 0.68], ["O", 0.7508, 0.7803, 0.0353], ["O", 0.5224, 0.4929, 0.8205], ["O", 0.8424, 0.0703, 0.3101], ["O", 0.9821, 0.8315, 0.8936], ["O", 0.4022, 0.6095, 0.1223], ["O", 0.3506, 0.9495, 0.4994], ["La", 0.6609, 0.7731, 0.816], ["La", 0.0969, 0.9566, 0.0367], ["O", 0.5825, 0.1184, 0.4715], ["O", 0.9813, 0.9355, 0.4554], ["La", 0.8781, 0.5985, 0.6568], ["La", 0.1465, 0.7804, 0.7595], ["La", 0.7022, 0.2172, 0.352], ["La", 0.6846, 0.7903, 0.4882], ["O", 0.8142, 0.2191, 0.5719], ["La", 0.7013, 0.4373, 0.9028], ["O", 0.777, 0.9796, 0.5356], ["O", 0.2844, 0.6416, 0.687], ["O", 0.2527, 0.0738, 0.9626], ["La", 0.7904, 0.4911, 0.2754], ["O", 0.6533, 0.5394, 0.1264], ["O", 0.1236, 0.2832, 0.9302], ["Si", 0.3226, 0.395, 0.4506], ["O", 0.8036, 0.8572, 0.3185], ["O", 0.2423, 0.7948, 0.9781], ["O", 0.7268, 0.9605, 0.8484], ["O", 0.5158, 0.7909, 0.356], ["O", 0.035, 0.5777, 0.2361], ["La", 0.029, 0.2578, 0.4054], ["O", 0.3124, 0.0001, 0.213], ["La", 0.5824, 0.7295, 0.1448], ["O", 0.3228, 0.3494, 0.0416], ["O", 0.5383, 0.9259, 0.6427], ["Si", 0.8529, 0.9683, 0.4048], ["O", 0.3393, 0.8814, 0.736], ["O", 0.3803, 0.3647, 0.5916], ["Si", 0.2083, 0.3876, 0.9628], ["O", 0.0971, 0.9741, 0.7529]]}, "run_times": ["r²SCAN and HSE06 on the channel's crystal in our DFT code (8 atoms): 8 s on 16 vCPUs (Intel Xeon).", "melt, quench and vibrations of the glass with PET-MAD, 6 runs (91 atoms): 763 to 1,144 s each on 4 vCPUs (Intel Xeon).", "r²SCAN relaxation of the glass in our DFT code, 6 runs (91 atoms): 180 to 575 s each on 16 vCPUs (AMD EPYC, Intel Xeon).", "levels of the glass in our DFT code, once with HSE06 and twice with dielectric-dependent PBE0, 6 runs (91 atoms): 192 to 446 s each on 16 vCPUs (AMD EPYC, Intel Xeon).", "melt and quench of the insulator on the channel with PET-MAD, 10 runs (271 atoms): 751 to 9,684 s each on 16 vCPUs (AMD EPYC, Intel Xeon).", "r²SCAN relaxation of the stack in our DFT code, 10 runs (367 atoms): 260 to 487 s each on 16 vCPUs (AMD EPYC)."]}